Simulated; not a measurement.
{"formula": "Sc3RuPt2", "space_group": "P-3m1", "property": "Mössbauer parameters", "of": {"nucleus": "99Ru"}, "method": {"name": "r²SCAN", "program": "dft", "known_error": "In our tests its isomer shifts missed 11 measured ones by 0.06 mm/s on average, of a range of 1.9."}, "notes": ["The parameters are for atoms at rest. Velocities are for the γ ray of 89.4 keV. The coupling is eQVzz, for the excited level's tabulated quadrupole moment Q of +231 mb (Stone, IAEA, INDC(NDS)-0833, 2021).", "The isomer shift is against Ru metal, from the density at the nucleus by a straight line that is fitted to the measured shifts of 11 sites. Four of those are complex ions, which we calculated in salts of our own choice. We haven't compared this nucleus's calculated couplings with measured ones.", "Spin–orbit coupling is left out, which can move the gradients at and beside Pt. In our tests it moved some heavy elements' by next to nothing, and Bi's in Bi₂Se₃ by over half."], "caution": "The crystal's structure or ground state is in some doubt; see the notes after the results.", "values": {"sites": {"Ru": {"isomer_shift_mm_per_s": -0.14, "quadrupole_coupling_mm_per_s": 0.0, "Vzz_1e21_V_per_m2": 0.032, "asymmetry": 0, "Vzz_axis": "along c (towards a neighbouring Sc)"}}}, "structure": {"cell": {"a": 4.593, "c": 5.628}, "sites": [["Sc", "1a", 0, 0, 0], ["Sc", "2d", "1/3", "2/3", 0.3373], ["Ru", "1b", 0, 0, 0.5], ["Pt", "2d", "1/3", "2/3", 0.8275]], "relaxed_in": "r²SCAN", "starting_structure": "a calculated one from the Alexandria database"}, "ground_state": {"method": "r²SCAN", "program": "dft", "energy_above_hull_meV_per_atom": 36, "magnetic_order": "none"}, "notes_on_the_results": {"notes": ["By Löwdin's projections, Ru's d orbitals hold 7.65 electrons, and dxy + dx²−y² − (dxz + dyz)/2 − dz² is 0.00, with z along the axis of Vzz. These counts move charge from anions to cations, so they compare only between sites with like neighbours, and to about 0.03 electron. A positive imbalance makes Vzz more positive, but uneven p orbitals, which aren't counted, often outweigh it.", "The remaining notes are on the crystal's structure and ground state.", "Another structure of this formula, one from Alexandria in space group P4/mmm, lies 29 meV per atom below the crystal."]}, "run_times": {"this_property": ["r²SCAN single point with electric field gradients (6 atoms, 3,888 k-points): 9 s on 16 vCPUs (AMD EPYC).", "r²SCAN single point with electric field gradients (6 atoms, 2,304 k-points): 33 s on 4 vCPUs (Intel Xeon).", "r²SCAN single point (6 atoms, 972 k-points): 26 s on 4 vCPUs (Intel Xeon).", "Together these used 6.3 vCPU-minutes."]}}